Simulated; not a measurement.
{"property": "core-level binding energies and their shifts (XPS)", "surface": "bare Cu(100)", "species": "O3 (ozone), adsorbed whole. 2 of its O are each bonded to 2 Cu of the surface.", "structure_from": "r²SCAN+rVV10 in our DFT code relaxed it, after a search with a learned potential. It's the lowest structure found in which the adsorbate stays whole, but the search also met a lower product of a reaction. In that functional it lies at -3.70 eV from the clean slab and the free adsorbate.", "series": ["Core levels after adsorption of oxidants on bare Cu(100), changing the oxidant", "Core levels after adsorption of O3 on bare Cu, changing the face"], "slab": "The slab was cut from the bulk crystal, with 4 atomic layers. The lowest 2 are held at the bulk's places. Here its cell has 64 Cu and 3 O in all, on 1.01 nm², which makes 0.99 of the added species per nm².", "definition": "A binding energy is the energy that takes one electron out of that atom's core shell, with the other electrons relaxed and the nuclei held, as in the main line of an X-ray photoelectron spectrum (XPS). It counts from the Fermi level. For a shift from a gas, the clean face's work function is added. A shift is this line less the other, so that a positive one is a higher binding energy. Its initial-state part is the change in the depth of the shell's Kohn–Sham level without a hole, and its final-state part is the rest, which is negative where the hole is better screened. Satellites, multiplets and vibrations are left out.", "method": "Plane-wave PAW DFT in VASP 6.6.1, in r²SCAN, RPBE and PBEsol, all on that one structure, with a cutoff of 450 eV, real-space projectors, Gaussian smearing of 0.15 eV, a shifted 4×4 mesh, and the Coulomb kernel cut off across the vacuum. The PAW files are Cu and O. Each energy is the difference of two self-consistent total energies, with and without the hole (ΔSCF). The hole is spherical and has no spin, and the rest of the core is frozen. The runs have no spin. The electron goes to the Fermi level. Our own classical correction, for a charge and its mirror image with the calculated dipole, takes out the repulsion of the hole's periodic images. Charges are Bader's, from critic2, and count the hole's own. They're only a rough guide to a shift, since a hole makes its atom's basin swell, and the border between two atoms of one element moves easily. So a species' gain of Bader electrons overstates what the hole draws from the slab, most of all where its atom is bonded to the surface. A bond here is a distance within about 0.4 Å of the sum of two covalent radii.", "scale": "The calculation gives only differences, so each functional is made to match one measured line of each element, which no shift depends on: O 1s at 539.9 eV in H2O gas (as given by Ozaki et al., 2016); Cu 2p3/2 at 932.7 eV from the Fermi level in copper (as given by the X-Ray Data Booklet).", "known_errors": "Our lab check was on faces of metals, clean and with atoms or small molecules. r²SCAN missed 19 measured shifts of the substrate's own top atoms by 0.07 eV on average, or 20% of their mean size (RPBE by 0.06 eV and PBEsol by 0.06 eV), and by 0.1 at most, and had the right sign in 15 of the 15 of 0.2 eV or more. It missed 34 binding energies by 0.20 eV on average, or 0.05% (RPBE by 0.26 eV and PBEsol by 0.27 eV), and by 0.7 at most. In a change of those from one species or surface to another it missed by 0.29 eV, or 23% of the changes' mean size. That met our own marks. On the molecules by which we chose the PAW files, r²SCAN's shifts differed on average from those of all-electron PySCF, whose whole core relaxes, by 0.03 eV for O (2%; 8 molecules; 0.05 eV in the final-state part alone) and 0.09 eV for Cu (16%; 3 molecules; 0.10 eV in the final-state part alone). In tests on Al, Cu or Ru, a line moved by 0.02 eV on average and 0.07 at most with the holes twice as far apart, at the same coverage (6 holes, in PBEsol); by 0.01 eV on average and 0.02 at most with a finer k-mesh (6 holes, in PBEsol); by 0.04 eV on average and 0.14 at most with a cutoff of 600 eV and exact projectors (6 holes, in r²SCAN). At the top of a tall species the holes' distance moved one by 0.11 eV. No thicker slab of a metal was tested. No shift of a surface species from a free molecule was checked against measurements, and such a one also has the error of the face's vacuum level. The lines are for this coverage, and include the field of the species in the other cells. In three PBEsol tests outside metals, a quarter of the coverage moved a line by 0.14 to 0.37 eV, or 14 to 27% of the species' change to the vacuum level. A line also depends on its structure: bonds 0.02 Å shorter moved one molecule's Hf 4f by 0.22 eV.", "substrate": {"about": "Its own lines are of a hole in a supercell of 64 atoms of the bulk crystal, at the slab's calculated lattice. The scales' crystals have lattices of their own, so even a pure metal's line can differ a little from the one that sets its scale.", "binding_energy_eV": {"Cu 2p3/2": {"r²SCAN": 932.8, "RPBE": 932.81, "PBEsol": 932.81}}, "clean_face's_work_function_eV": {"r²SCAN": 4.59, "RPBE": 4.37, "PBEsol": 4.68}, "work_function_with_the_species_in_r²SCAN_eV": 5.14}, "lines": [{"line": "O 1s", "atom": "O1", "which_is": "O in O3, bonded to O, and to 2 Cu of the surface", "atoms_like_it_with_itself": 2, "bond_lengths_ang": {"O": [1.43], "surface Cu": [1.95, 1.95]}, "height_over_the_clean_face's_outermost_heavy_atom_ang": 1.5, "binding_energy_eV": {"r²SCAN": 530.86, "RPBE": 530.88, "PBEsol": 531.08}, "shifts": [{"from": "free O3's O bonded to O", "eV": {"r²SCAN": -6.31, "RPBE": -6.32, "PBEsol": -6.02}, "initial-state_part_in_r²SCAN_eV": -1.84, "final-state_part_in_r²SCAN_eV": -4.47}], "in_r²SCAN": {"bader_charge_without_and_with_the_hole_e": [-0.56, -0.39], "species'_gain_of_bader_electrons_with_the_hole": 0.7, "correction_for_the_hole's_images_already_included_eV": -0.01}}, {"line": "O 1s", "atom": "O2", "which_is": "O in O3, bonded to 2 O", "atoms_like_it_with_itself": 1, "bond_lengths_ang": {"O": [1.43, 1.44]}, "height_over_the_clean_face's_outermost_heavy_atom_ang": 2.3, "binding_energy_eV": {"r²SCAN": 532.26, "RPBE": 532.25, "PBEsol": 532.37}, "shifts": [{"from": "free O3's O bonded to 2 O", "eV": {"r²SCAN": -10.45, "RPBE": -10.41, "PBEsol": -10.2}, "initial-state_part_in_r²SCAN_eV": -5.46, "final-state_part_in_r²SCAN_eV": -4.99}], "in_r²SCAN": {"bader_charge_without_and_with_the_hole_e": [-0.04, -0.05], "species'_gain_of_bader_electrons_with_the_hole": 0.82, "correction_for_the_hole's_images_already_included_eV": -0.01}}, {"line": "Cu 2p3/2", "atom": "Cu3", "which_is": "surface Cu bonded to 8 Cu, and to O of the species", "atoms_like_it_with_itself": 4, "bond_lengths_ang": {"Cu": "2.47 to 2.67", "species O": [1.95]}, "height_over_the_clean_face's_outermost_heavy_atom_ang": 0.1, "binding_energy_eV": {"r²SCAN": 932.3, "RPBE": 932.32, "PBEsol": 932.33}, "shifts": [{"from": "the substrate's own line", "eV": {"r²SCAN": -0.51, "RPBE": -0.49, "PBEsol": -0.48}, "initial-state_part_in_r²SCAN_eV": -0.52, "final-state_part_in_r²SCAN_eV": 0.01}], "in_r²SCAN": {"bader_charge_without_and_with_the_hole_e": [0.23, 0.71], "correction_for_the_hole's_images_already_included_eV": 0.0}}], "agreement_of_the_functionals": {"shifts_whose_sign_they_agree_on": 3, "shifts_whose_sign_they_disagree_on": 0, "their_mean_span": "0.19 eV, or 3% of the shifts' mean size"}, "clean_face's_top_atoms'_binding_energies_in_r²SCAN_eV": ["Cu bonded to 8 Cu, 0.0 Å deep: 932.43", "Cu bonded to 12 Cu, 1.7 Å deep: 932.76"], "structure": {"about": "In Å, with z along the outward normal. The atoms with lines are numbered, and the rest of the species and the slab's nearest atoms follow.", "cell_ang": [[10.07, 0.0, 0.0], [0.0, 10.07, 0.0], [0.0, 0.0, 18.0]], "atoms": ["O1 0.00 0.00 0.00", "O2 0.00 1.18 0.82", "Cu3 1.33 -0.11 -1.41", "O 0.00 2.36 0.00", "Cu -1.33 2.47 -1.41", "Cu -1.33 -0.12 -1.41", "Cu 1.33 2.48 -1.41", "Cu 2.50 -1.32 -3.23", "Cu 3.80 -0.07 -1.51", "Cu 2.49 1.18 -3.22", "Cu 1.27 -2.63 -1.52", "Cu 0.00 -1.32 -3.23", "Cu 0.00 1.18 -3.22", "Cu -1.27 -5.08 -1.52", "Cu -1.27 -2.63 -1.52", "Cu 1.27 -5.08 -1.52", "Cu 3.78 -2.59 -1.50", "Cu 0.00 -6.39 -3.23", "Cu 3.80 2.44 -1.51"]}, "run_times": ["the ground state of a slab in VASP, in PBEsol and then RPBE and then r²SCAN (67 atoms): 1,198 s on 16 vCPUs (Intel Xeon).", "a core hole of a slab in VASP, in PBEsol and then RPBE and then r²SCAN, 3 runs (67 atoms): 1,498 to 2,508 s each on 16 vCPUs (Intel Xeon)."]}